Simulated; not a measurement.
{"formula": "Na5VO5", "space_group": "Pbcm", "property": "band gap", "method": {"name": "HSE06, without phonons or spin–orbit coupling, but for the values that name the coupling", "program": "dft", "known_error": "In our tests on 25 oxides of early transition metals to which it gave 2 to 4 eV, HSE06 missed the measured gap, mostly an edge of absorption, by 0.4 eV on average, and was usually too wide."}, "notes": ["HSE06's band edges were sought on its k-mesh, at points where the ground state's bands lie at or near their edges, and where its own levels pointed to a narrower gap. So a place that symmetry doesn't fix is usually taken from those bands, and is only rough.", "Coordinates of k are in the reciprocal axes of the conventional cell."], "caution": "The crystal's structure or ground state is in some doubt; see the notes after the results.", "values": {"band_gap_eV": 3.67, "gap_type": "indirect, but nearly direct", "valence_top_at": "zone-boundary point k = (0.5, 0, 0)", "conduction_bottom_at": "zone-boundary point k = (0.5, 0, 0.5)", "least_direct_gap_eV": 3.7, "least_direct_gap_at": "near k = (0.5, 0.02, 0.36)", "band_gap_with_spin_orbit_eV": 3.67}, "structure": {"cell": {"a": 5.742, "b": 15.951, "c": 6.564}, "sites": [["Na", "4c", 0.0209, 0.25, 0], ["Na", "4d", 0.1754, 0.0839, 0.25], ["Na", "4d", 0.5061, 0.2307, 0.25], ["Na", "8e", 0.2805, 0.5814, 0.0145], ["V", "4d", 0.2877, 0.4071, 0.25], ["O", "4d", -0.0089, 0.9461, 0.25], ["O", "4d", 0.1404, 0.6726, 0.25], ["O", "4d", 0.4812, 0.4887, 0.25], ["O", "8e", 0.3448, 0.1532, 0.5391]], "relaxed_in": "r²SCAN", "starting_structure": "a calculated one from the Materials Project"}, "ground_state": {"method": "r²SCAN", "program": "dft", "energy_above_hull_meV_per_atom": 0, "band_gap_eV": 2.47, "magnetic_order": "none"}, "notes_on_the_results": {"notes": ["Spin–orbit coupling doesn't change the gap in r²SCAN on this structure, and so is taken not to change HSE06's.", "The remaining notes are on the crystal's structure and ground state.", "Learned potentials relaxed some other structures of this formula and put them higher, and DFT didn't calculate them, so one may still be lower."]}, "run_times": {"this_property": ["HSE06 single point with band energies (44 atoms, 18 k-points, bands at 8 k-points): 27 s on 32 vCPUs (AMD EPYC).", "r²SCAN+SOC single point with band energies (44 atoms, 18 k-points, with a search for the band edges over many further k-points): 43 s on 16 vCPUs (AMD EPYC).", "Together these used 26 vCPU-minutes.", "Of these, the runs added for a study of the band edges with spin–orbit coupling (methods run: r²SCAN+SOC) used 11 vCPU-minutes.", "A calculation may also rest on runs that weren't added for it."]}}